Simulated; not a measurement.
{"film": "amorphous In–Ga–Zn oxide (In:Ga:Zn = 3:1:1)", "defect": "a doubly ionised oxygen vacancy", "series": "Oxygen vacancies in whole cells of amorphous In–Ga–Zn oxides, from film to film", "method": "Plane-wave PAW DFT in our DFT code, at the one k-point (¼, ¼, ¼) and at the film's own fixed lattice. r²SCAN found the structures, with the middle of a smooth cutoff at 330 eV in the searches and then at 540 eV. HSE06, DD-PBE0 and HISS are single points at those structures, at 510 eV. DD-PBE0 has 1/ε∞ = 0.26 of exact exchange, by the film's calculated ε∞, and HISS is a double range-separated hybrid. An even number of electrons was relaxed without spin, and then tested for a lower magnetic state in r²SCAN, but not in the hybrids. \"HSE06, relaxed\" has each structure converged again in HSE06. The search alone was at the k-point (½, ½, ½). A site is named by the metals about its O in the perfect film. A vacancy's site is the O's place that is left over when all O are matched to those by the least movement. The vacancy was relaxed at every O, and again with each near O halfway into it. Further starts came from a learned potential, which relaxed nine hard shakes at every O, and annealed the 16 lowest sites for 16 ps at up to 900 K. The neutral vacancy was relaxed at every O and about the lowest ionised forms, with metals drawn together, but had no anneal of its own, which may raise the level. A neutral form counts only if it keeps its electrons, though one that gives them to the conduction band may lie lower. A minimum or a hop wasn't kept if its atoms that move over 0.5 Å (16 or more, for a neutral form) form a chain across the cell, and so join their own images. A glass can relax for good when it's disturbed. So at low or limiting minima the defect was undone and the film relaxed, and any gain of over 0.05 eV was added back there, and at each minimum that is nearer to that film than to the first. That test can miss a gain, so a low site may still owe some of its depth to one. It can also find a gain that a form hadn't taken, which puts that form too high. A vacancy's O was put back in its own place and in other holes, 24 of them for the lowest sites. A minimum's chain across the cell was counted from the first film. But once the search had ended, up to two refused minima of charge +2 were tested further, if they lay over 0.05 eV under the lowest and had no chain as counted from a film that had relaxed for good. Each was kept if it stayed that low after more tests for a gain, and also after allowing for its change against plain vacancies in a cell four times as large. A gain that those tests found was also added back at any kept minimum that is nearer to its film than to every earlier one. The table's energies are r²SCAN single points at 540 eV on the search's structures. An O's lowest minimum may also be one that the search for hops came upon, and the low sites were searched hardest. The cell's lowest were relaxed again at 540 eV. A linear fit of ours, of the hybrids' energies to interatomic distances, then picked any further minima of charge +2 that a hybrid might put under the lowest, and up to three of those were converged too. One was passed over if it lay in another relaxed film, or if its own or a neighbour's undoing showed a gain in r²SCAN, or by that fit one of over half its depth in a hybrid. No value is the fit's. A formation energy has the Fermi level at the same method's conduction edge, with the atoms at rest, counts O from ½O₂ and H from ½H₂, and has Kumagai and Oba's correction for a charge's images, as the mean over the cell's converged structures at that charge. The level is the Fermi level at which the lowest forms that were found at the two charges tie, wherever they lie in the cell. It's counted from that edge, so one in the gap is negative. Lengths, charges and harmonic wavenumbers are r²SCAN's. In, Ga and Zn count as bonded to O within 2.65, 2.35 and 2.5 Å, and to H within 2.45, 2.2 and 2.25. A bond to O is broken or made if it passes that by 0.15 Å on both sides.", "film's_making": "The film is modelled by 8 cubic, periodic and stoichiometric cells of 168 atoms, with no surface and no hydrogen of their own. A learned potential cooled each from a melt, at 10 K/ps from 1,900 to 700 K, at no pressure. r²SCAN relaxed the cells to zero pressure, though a cube keeps a shear stress of about 1 GPa, and aged them: it put a vacancy (neutral, and +2) or a proton at each O, or a hydride beside each metal atom, relaxed, undid that and relaxed again, and kept any form that was over 0.04 eV lower with no O–O or metal–metal bond. A wider search can still find lower ones. A sputtered or ALD film isn't made so, and its structure may differ.", "known_errors": "In six cells of different compositions, r²SCAN's search for the ionised vacancy went on with more starts at every O, about 65% more hops and a longer anneal at 1,000 K, which lowered the lowest site in two, by 0.05 and 0.15 eV (2 and 10% of the long-range barrier). None of those cells was of lowered density. A minimum that is nearer to several relaxed films than to the first takes the greatest of their gains, which may be too much. At the search's own sites every method takes r²SCAN's gain, which the lowest has in about a third of the cells. Some of a site's depth in a hybrid may be a gain of the film's that r²SCAN lacks. The remaining tests were of defects at single sites in such films. Forms in five compositions were relaxed again in cells eight times as large, in r²SCAN at the lower cutoff and with no new search. Some bare vacancies then gave their electrons to the band, and fell by 0.4 to 1.5 eV (30% of r²SCAN's gap or more), so the small cell can hold forms that a film wouldn't. They were all three neutral ones whose filled level lay within 0.3 eV of the conduction edge, three of 13 from there to 0.7, and seven of nine at +1 within 0.6, but none of 13 deeper forms. With electrons kept at the defect, 39 levels moved by 0.05 eV (root mean square; 4% of that gap), and 81 formation energies by 0.06, but 20 others, in which more than five atoms move over 0.5 Å, by 0.18 (15%). At the same structures, 16 r²SCAN levels differed in VASP by 0.04 eV, and 40 formation energies by 0.07 (root mean squares; 3 and 5% of the gap). From each method's conduction edge, 29 levels lay on average 0.57 eV higher in r²SCAN than in the RPA with G₀W₀'s edge, and 0.40 higher in HSE06 (19 and 14% of G₀W₀'s gap). DD-PBE0's and HISS's differed from the RPA's by 2 and 5% of it (root mean squares), though their gaps are 17% wider.", "lab_check": "We found no measured thermodynamic level or formation energy of this defect in an amorphous film, so those and their trends with composition are unchecked. In crystalline ZnO, each method makes the vacancy deep, with no stable +1 charge, as is observed. Its filled level's depth there was 32% (1.0 eV) less than its absorption peak's energy in HSE06, which misses our bar of 0.8 eV, and 9 to 11% less in DD-PBE0 and HISS. With no bar set, 53 neutral vacancies' filled levels in amorphous InGaZnO₄ were compared with the mean optical depths of states in two sorts of transistor, which were put down to vacancies only by comparison with DFT. On average HSE06's were 17 and 31% too shallow, DD-PBE0's 36 and 13% too deep, and HISS's within 15%. HSE06's gap of amorphous InGaZnO₄ is 21% under measured ones, and DD-PBE0's and HISS's are 8 to 9% over.", "cell": {"name": "cell 7", "atoms": "In42 Ga14 Zn14 O98", "side_Å": 12.91, "film's_density_g/cm³": 6.27, "defects_per_cm³": "5e+20"}, "table_in_r²SCAN": {"columns": "the O that was taken out and its metals; after a plain relaxation, the O whose place is vacant, the furthest move of an atom in Å and the energy; and the energy of the lowest minimum that was found with the first O's place vacant. Energies are in eV, over the table's lowest.", "rows": ["70 In2Zn2 70 0.8 0.88 0.81", "71 In2Zn2 71 0.6 1.88 1.88", "72 In2Zn2 72 0.7 2.29 2.19", "73 In3Zn 83 2.0 0.56 1.54", "74 In3Zn 74 0.9 1.51 1.21", "75 In2Ga2 75 1.1 2.67 2.67", "76 InGa2Zn 76 1.3 1.03 0.99", "77 In3Zn 77 0.6 2.41 2.41", "78 In3 78 1.3 1.09 0.88", "80 In3Zn 80 0.5 1.62 1.61", "81 In3 81 0.9 1.46 0.86", "82 In3Zn 103 2.0 1.53 none", "83 In2GaZn 83 0.7 0.55 0.52", "84 In3 84 0.8 2.10 1.81", "85 In3GaZn 144 1.7 0.63 1.13", "86 In2GaZn 104 1.9 1.78 2.43", "87 In2Ga 87 0.6 1.52 1.52", "88 In2Ga 88 1.4 2.70 2.65", "89 In3 89 1.3 1.57 1.46", "90 In2Zn 90 1.5 0.90 0.71", "91 In2Ga 91 0.9 2.92 2.92", "92 In3Zn 92 1.2 1.49 1.49", "93 In2Ga 93 0.4 0.91 0.58", "94 In3Zn 94 0.9 1.75 1.75", "95 In4 95 1.1 1.60 1.54", "96 In2Ga 96 1.1 2.06 2.06", "98 In2GaZn 98 0.6 0.94 0.81", "99 In2GaZn 99 1.4 1.12 1.12", "100 In3Zn 100 1.2 1.36 1.36", "103 In2GaZn 103 0.7 1.27 1.22", "104 In3Ga 104 1.0 1.26 1.26", "105 Ga3 149 1.4 1.12 0.77", "106 In4 106 0.7 1.86 1.51", "107 In4 107 1.2 1.69 1.46", "108 In2GaZn 108 0.5 1.51 1.43", "109 In2Zn 109 0.6 2.35 2.35", "110 In4 110 0.4 2.34 2.34", "111 In2GaZn 111 1.1 1.63 1.50", "112 In2Zn2 112 0.7 1.05 0.94", "113 In2Ga 113 1.0 1.75 1.67", "114 In3Ga 103 1.6 1.61 none", "115 In2GaZn 76 1.5 1.03 none", "116 In3Ga 116 1.1 2.07 1.56", "117 In2Ga 117 0.7 2.30 1.48", "118 In2Ga 118 0.9 2.55 2.12", "119 InGaZn 144 1.8 0.56 0.68", "120 In2Zn2 120 0.8 1.84 1.84", "121 InGaZn 121 1.1 2.80 2.80", "123 InGa2Zn 83 1.6 1.08 none", "124 In2Zn2 124 0.5 1.74 1.45", "125 In2Ga2 125 0.6 0.61 0.61", "126 InGaZn 126 1.1 1.03 0.72", "127 In3Ga 127 0.8 1.12 0.62", "128 InGaZn2 93 2.7 0.91 1.14", "129 In2Ga 129 1.0 1.97 1.71", "130 In3Zn 130 0.7 3.18 2.91", "131 In3 131 0.6 2.96 2.20", "132 In2Ga 132 0.9 2.16 2.03", "133 In3Zn 133 0.8 2.04 1.36", "134 InGaZn 134 0.7 0.81 0.79", "135 In2Ga 135 1.3 0.52 0.41", "136 In3 136 0.6 1.93 1.92", "137 In3Zn 137 1.3 1.69 1.59", "138 In3Zn 138 0.8 1.91 1.91", "139 In3Zn 139 0.4 1.81 1.65", "140 In4 140 1.0 2.10 2.10", "141 InGaZn2 141 1.0 1.17 1.03", "142 InGaZn 142 1.2 2.12 1.33", "143 In3Zn 157 2.8 0.43 none", "144 In4 144 1.2 0.63 0.53", "145 In4 144 2.7 0.63 none", "146 In3Ga 146 0.7 2.51 2.51", "147 In3Zn 147 1.3 1.65 1.40", "149 InGa2 149 0.5 1.05 1.05", "150 In2Ga 150 0.9 1.26 0.57", "151 In4 151 0.8 1.75 1.13", "152 In2Ga 152 1.4 1.94 1.47", "153 In2GaZn 153 1.0 2.10 2.10", "154 In3 83 2.3 0.56 2.21", "155 In4 155 0.8 2.60 2.60", "156 In4 156 1.0 2.64 2.64", "157 In3 157 0.7 0.43 0.43", "158 In2Ga 158 1.3 0.93 0.66", "159 In4 90 2.6 0.90 none", "160 In3Ga 160 0.5 3.20 3.20", "161 In2GaZn 161 0.9 1.88 1.88", "162 In3Zn 162 0.6 0.62 0.54", "163 In3Ga 163 1.0 0.85 0.00", "164 In3Zn 137 2.4 1.74 2.73", "165 In3Ga 165 0.5 0.77 0.48", "166 In2GaZn 166 1.1 2.26 2.26"], "after_a_plain_relaxation": {"mean_eV": 1.59, "standard_deviation_eV": 0.68, "mean_by_metals_eV": {"InGa2": "1.24 at 3 sites", "InGaZn2": "1.43 at 3 sites", "In2GaZn": "1.46 at 11 sites", "In3": "1.51 at 8 sites", "InGaZn": "1.55 at 6 sites", "In3Zn": "1.61 at 17 sites", "In2Zn2": "1.62 at 6 sites", "In4": "1.70 at 11 sites", "In3Ga": "1.73 at 9 sites", "In2Ga": "1.82 at 14 sites"}}}, "cell's_gap_eV": {"r²SCAN": 1.14, "HSE06": 2.19, "DD-PBE0": 2.97, "HISS": 3.07, "HSE06, relaxed": 2.24}, "lowest_at_charge_+2": [{"site": "O 163 (In3Ga)", "film's_change": {"furthest_move": "Zn by 2.06 Å", "move_over_0.5_Å": "3 Zn, 13 O, 5 In and 1 Ga", "bonds_broken": "5 In–O, 3 Ga–O and 3 Zn–O", "bonds_made": "8 In–O, 2 Ga–O and 3 Zn–O"}, "atoms_within_3.5_Å_xyz": "O 1.00 -0.82 -1.17; O -0.73 1.79 0.25; In -0.84 0.31 1.75; O -1.18 -1.62 0.80; In -0.36 1.30 -1.71; Ga 2.14 -0.63 0.25; O 1.44 -0.06 1.80; In -0.68 -2.18 -1.13; O -1.48 -0.45 -2.25", "formation_energy_eV": {"r²SCAN": 1.21}, "notes": ["The site and the change that are given are counted from the first film, by which this form spans the cell. It lies nearer to a film that has itself relaxed, in which it's the vacancy of an O on InGa2Zn, 6.8 Å from that site, and moves 2 atoms by over 0.5 Å. It was kept after the search had ended, so no hop from it or neutral form about it was tried, and the barrier and D take the search's way across, which wasn't sought in its own film.", "In r²SCAN at the search's settings it lies 0.36 eV (31% of the long-range barrier) under the lowest site that the search kept. Relaxed again in a cell four times as large, where its form may change, it rises by 0.14 eV (12%) against plain vacancies, which isn't included.", "Its own film has gained 0.16 eV in the search's r²SCAN, and at the higher cutoffs 0.18 eV in r²SCAN, 0.16 eV in HSE06, 0.17 eV in DD-PBE0 and 0.20 eV in HISS. Each method had its own gain added back, with HSE06's for relaxed HSE06. A further 0.11 eV was added in every method, for a lower film that its own or another minimum's test found. For D that gain is a free energy, with both films' vibrations, and is never under zero. The search's own sites lack those corrections, so their shares of the time don't quite compare, and for D at the edge the neutral form has the vibrations of the lowest of them."]}, {"site": "O 135 (In2Ga)", "its_metals_in_the_perfect_film_(and_how_many_O_each_has)": "Ga at 1.94 Å (5 O), In at 2.06 Å (6 O), In at 2.12 Å (6 O)", "film's_change": {"furthest_move": "O by 1.14 Å", "move_over_0.5_Å": "5 O and 1 In", "bonds_broken": "3 In–O, 2 Ga–O and 1 Zn–O", "bonds_made": "3 In–O and 1 Zn–O"}, "atoms_within_3.5_Å_xyz": "O 1.28 -0.62 1.36; Ga -1.12 1.66 -0.68; In 2.04 0.91 0.15; In -1.07 -1.70 -1.04; O -1.56 0.19 -1.70; O -1.33 1.60 1.14; O 0.65 2.17 -0.83; O -2.37 -1.59 0.72; O -0.08 -3.17 0.16; In -2.54 0.14 1.95; O 2.94 -0.30 -1.42; O 0.23 -1.90 -2.71; Zn -0.01 2.53 2.15; O 1.83 2.10 1.95", "formation_energy_eV": {"r²SCAN": 1.58, "HSE06": 1.6, "DD-PBE0": 2.28, "HISS": 2.39, "HSE06, relaxed": 1.66}}], "lowest_at_charge_0,_from_216_starts": [{"site": "O 90 (In2Zn)", "trapped_electrons": {"of_the_highest_filled_level": "In with 3 O has 19% (and gains 0.62 e), In with 3 O has 17% (and gains 0.53 e)", "closest_of_those_metals": "In–In at 2.86 Å, against 3.15 in the perfect film"}, "film's_change": {"furthest_move": "Zn by 1.58 Å", "move_over_0.5_Å": "1 Zn and 5 O", "bonds_broken": "3 In–O and 2 Zn–O", "bonds_made": "2 In–O, 2 Ga–O and 1 Zn–O"}, "atoms_within_3.5_Å_xyz": "In -1.65 0.77 -0.48; In 0.72 0.10 -1.95; O 1.02 2.14 1.99; O -0.80 -2.41 1.85; O -1.49 2.82 0.20; O -3.33 -0.24 0.40; Zn -2.52 -1.77 1.41; O -0.81 -0.09 -3.36; O 1.74 -1.75 -2.48", "formation_energy_eV": {"r²SCAN": 2.56, "HSE06": 2.36, "DD-PBE0": 2.37, "HISS": 2.66, "HSE06, relaxed": 2.37}}, {"site": "O 101 (InZn2)", "trapped_electrons": {"of_the_highest_filled_level": "In with 4 O has 28% (and gains 0.77 e), Zn with 3 O has 15% (and gains 0.29 e)", "closest_of_those_metals": "In–Zn at 2.68 Å, against 3.21 in the perfect film"}, "film's_change": {"furthest_move": "Zn by 1.18 Å", "move_over_0.5_Å": "2 Zn, 1 O and 1 Ga", "bonds_broken": "2 Ga–O and 1 Zn–O", "bonds_made": "2 Ga–O and 2 Zn–O"}, "atoms_within_3.5_Å_xyz": "In -0.17 -0.13 -1.69; Zn -0.95 -1.69 0.33; O -0.24 -1.42 2.18; O 1.40 -2.70 -0.06; O 0.47 1.97 2.27; O -2.22 0.97 -1.89; In -0.91 0.53 2.96; O -2.28 1.55 1.51; Zn 2.28 1.57 1.51; O -2.91 -1.17 0.44; O 0.67 1.52 -2.78; O 2.80 -0.30 1.79; O 2.76 1.84 -0.32; O 1.02 -1.82 -2.64; Zn 2.97 -1.59 0.38", "formation_energy_eV": {"r²SCAN": 2.59, "HSE06": 2.33, "DD-PBE0": 2.36, "HISS": 2.67, "HSE06, relaxed": 2.31}}], "level_(+2/0)_from_the_conduction_edge_eV": {"r²SCAN": 0.68, "HSE06": 0.52, "DD-PBE0": 0.19, "HISS": 0.23, "HSE06, relaxed": 0.47}, "methods_agree_on_its_sign": true, "notes": ["The defect was undone at 61 minima of charge +2, and gains of up to 0.26 eV were added back at 3 of all 406.", "The form that was kept after the search lies about as low, or lower."], "run_times": ["rough r²SCAN relaxations of a search, in our DFT code, 91 runs (167 to 168 atoms): 50 to 727 s each on 8 vCPUs (AMD EPYC, Intel Xeon).", "relaxations with a learned potential, and not DFT, 2 runs (167 atoms): 60 s each on one shared H100.", "anneals by molecular dynamics, and relaxations with a learned potential, and not DFT, 2 runs (167 atoms): 312 to 390 s each on one shared H100.", "r²SCAN single points at the search's sites, with the search for lower states, in our DFT code, 7 runs (167 atoms): 30 to 109 s each on one H200.", "r²SCAN single points at the search's sites, with the search for lower states, in our DFT code (167 atoms): 12 s on one H100.", "rough r²SCAN relaxations of a search, in our DFT code, 27 runs (167 atoms): 26 to 51 s each on one H200.", "r²SCAN relaxation and single point, in our DFT code, 10 runs (167 to 168 atoms): 12 to 21 s each on one H200.", "single points in HSE06, DD-PBE0, HISS, with the search for lower states, in our DFT code, 20 runs (167 to 168 atoms): 37 to 70 s each on one H200.", "HSE06 relaxation and single point, in our DFT code, 11 runs (167 to 168 atoms): 20 to 31 s each on one H200.", "single points in r²SCAN, HSE06, DD-PBE0, HISS, with the search for lower states, in our DFT code (168 atoms): 127 s on one H200.", "single points in HSE06, with the search for lower states, in our DFT code (168 atoms): 43 s on one H200.", "the whole cell's rough r²SCAN force constants, by finite differences, in our DFT code, 16 runs (167 atoms): 123 to 194 s each on one H200.", "r²SCAN relaxation and single point, in our DFT code (167 atoms): 13 s on one H100.", "r²SCAN saddle search and single point, in our DFT code, 9 runs (167 atoms): 13 to 17 s each on one H200.", "HSE06 saddle search and single point, in our DFT code, 9 runs (167 atoms): 31 to 69 s each on one H200.", "the molecule O₂ in each method, in our DFT code (2 atoms): 46 s on one H200.", "r²SCAN relaxation and single point, in our DFT code, 2 runs (167 to 168 atoms): 186 to 529 s each on 8 vCPUs (AMD EPYC, Intel Xeon).", "single points in HSE06, DD-PBE0, HISS, with the search for lower states, in our DFT code, 2 runs (167 to 168 atoms): 41 to 46 s each on one H100.", "HSE06 relaxation and single point, in our DFT code (167 atoms): 22 s on one H100.", "the whole cell's rough r²SCAN force constants, by finite differences, in our DFT code, 3 runs (167 to 168 atoms): 139 to 160 s each on one H100."]}